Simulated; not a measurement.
{"formula": "BaSr2Zn2Ge2", "space_group": "R-3m", "property": "Bader charges", "method": {"name": "r²SCAN+rVV10, with Bader's analysis of the density", "program": "our DFT code", "known_error": "In our tests on over 100 crystals, our DFT code's and VASP's mean charges of an element differed by 0.01 e in the median, and by about 0.3 e at most, in perchlorates, where our DFT code's match a calculation with all the electrons."}, "notes": ["A Bader charge is not an oxidation state: in a salt it's usually smaller, and in an alloy it also counts how the atoms share the space.", "Our own script averages the atoms' charges, and gives any maximum of the density on a bond between two like atoms of a non-metal or metalloid to those atoms."], "caution": "Some of these results are doubtful; see the notes after them.", "structure": {"cell": {"a": 4.354, "c": 38.969}, "sites": [["Ba", "3a", 0, 0, 0], ["Sr", "6c", 0, 0, 0.1182], ["Zn", "6c", 0, 0, 0.3965], ["Ge", "6c", 0, 0, 0.2702]], "relaxed_in": "r²SCAN+rVV10", "starting_structure": "a calculated one from the Alexandria database"}, "values": {"mean_charges_e": null}, "ground_state": {"method": "r²SCAN+rVV10", "program": "our DFT code", "energy_above_hull_meV_per_atom": 67, "magnetic_order": "ferromagnetic", "kind_of_order_is_decided_in_this_method": false}, "notes_on_the_results": {"notes": ["A run for this analysis departs from the ground state's: a moment differs by 0.25 μB. So one of the two isn't converged, or they are in different states. For that reason its figures, which follow, don't count as the crystal's values.", "Bader charges, in e, as each element's mean: Ba +1.23, Zn −0.22 and Ge −1.27.", "The density has maxima away from the nuclei, whose 0.41 electrons per formula unit belong to no atom.", "Some are so faint that a small change of the density could remove them. Sr has +1.08 e with them and about +0.87 without, so its charge is not settled.", "The atoms' regions have mean volumes, in Å³, of: Ba 28.6, Sr 31.7, Zn 22.1 and Ge 32.6. They leave out 6% of the cell, where the density is under 0.001 electrons per bohr³ or belongs to no atom.", "The remaining notes are on the crystal's structure and ground state.", "The magnetic order is undecided, since no order with opposed spins was tried. DFT often gives a metal weak moments that the real one lacks, so this one's may not be real."]}, "run_times": {"this_property": ["Our DFT code, r²SCAN+rVV10 single point with Bader charges (7 atoms, 432 k-points, spin-polarised): 38 s on 16 vCPUs (AMD EPYC)."]}}